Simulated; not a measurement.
{"formula": "BaPdSi", "space_group": "P2_13", "property": "vacancy", "of": {"defect": "Pd vacancy", "charge": 0}, "method": {"name": "r²SCAN supercell, relaxed in a fixed cell", "program": "dft", "known_error": "In 25 pure metals the vacancy's energy was 0.3 eV from the measured one on average and up to 1.1 eV off; no alloy or metallic compound was checked, and of magnetic compounds only two oxides, whose O vacancies were 0.3 and 0.9 eV too high."}, "notes": ["It is in a supercell of 48 atoms that repeats every 11.6 Å.", "In the compound the chemical potential of Pd is at most its element's, and wherever it is lower, the vacancy costs less by as much."], "caution": "The crystal's structure or ground state is in some doubt; see the notes after the results.", "values": {"formation_energy_with_its_atom_put_in_its_element_eV": 2.63, "the_same_with_no_atom_moved_eV": 2.76, "element_as": "fcc Pd (space group Fm-3m, ferromagnetic in r²SCAN, unlike the real metal; the moments lower that metal by about 10 meV per Pd atom)", "change_of_net_moment_muB": 0.0}, "structure": {"cell": {"a": 6.702}, "sites": [["Ba", "4a", 0.1132, 0.1132, 0.1132], ["Pd", "4a", 0.845, 0.845, 0.845], ["Si", "4a", 0.4047, 0.4047, 0.4047]], "relaxed_in": "r²SCAN", "starting_structure": "a calculated one from the Materials Project"}, "ground_state": {"method": "r²SCAN", "program": "dft", "energy_above_hull_meV_per_atom": 0, "magnetic_order": "none"}, "notes_on_the_results": {"notes": ["Relaxing moves the nearest atoms: 3 Si by 0.12 Å outwards.", "A learned potential (PET-OMat) gave DFT its first guess, and found no other low minimum by pushing the atoms around this vacancy.", "The remaining notes are on the crystal's structure and ground state.", "Learned potentials relaxed some other structures of this formula and put them higher, and DFT didn't calculate them, so one may still be lower."]}, "run_times": {"this_property": ["The learned potential PET-OMat, relaxations of a supercell with a vacancy (47 atoms, 1 defect position): 28 s on 16 vCPUs (AMD EPYC).", "r²SCAN relaxation in a fixed cell, 2 runs (3×3×3 k-mesh, 4 steps): 31 s (48 atoms) and 33 s (47 atoms) on 16 vCPUs.", "r²SCAN single point, 4 runs (47 atoms): from 33 s (3×3×3 k-mesh) to 69 s (3×3×3 k-mesh, spin-polarised) on 16 vCPUs, summing to 3.2 min.", "r²SCAN single point, 2 runs (12 atoms): 19 s (108 k-points) and 50 s (500 k-points) on 4 vCPUs (Intel Xeon).", "Together these used 80 vCPU-minutes.", "Its runs, timed or not, include those on the perfect crystal, but not any shared ones behind its element's energy."]}}